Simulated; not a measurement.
{"property": "adsorption energy beyond DFT", "adsorbate": "CH4", "adsorbate_name": "methane", "adsorbate_formula": "CH4", "surface": "amorphous SiO₂ with 4.1 OH per nm²", "series": ["Adsorption of the hydrides of C, N, O and F on amorphous SiO₂ with 4.1 OH per nm², changing the element", "Adsorption of the fluoromethanes on amorphous SiO₂ with 4.1 OH per nm², changing the number of F", "Adsorption of CHx on amorphous SiO₂ with 4.1 OH per nm², changing the number of H", "Adsorption of compounds of C on amorphous SiO₂ with 4.1 OH per nm², changing the ligands", "Adsorption of the compounds MH4 on amorphous SiO₂ with 4.1 OH per nm², changing the central atom M", "Adsorption of CH4 on hydroxylated amorphous oxides, changing the oxide", "Adsorption of CH4 on hydroxylated SiO₂, changing its form and face", "Adsorption of CH4 on the metals, nitrides and oxides that meet in selective deposition, changing the surface", "Adsorption of CH4 on amorphous SiO₂, changing how the surface is ended"], "definition": "The energy of the slab with one adsorbate, less those of the relaxed clean slab and the free adsorbate, so that a negative one means binding. It has no zero-point, thermal or spin–orbit term.", "slab": "The slab was cut from a glass that the learned potential PET-MAD-S 1.6 quenched from the melt, and that r²SCAN+rVV10 relaxed to zero stress. Its lower part is held, and the cut bonds there are capped with H or OH. That potential chose which silanols to condense, and annealed the top, and r²SCAN+rVV10 then chose among several forms. Its cell has 60 O, 29 Si and 12 H, and one adsorbate on one side, which is 0.69 per nm².", "structures": "A value beyond DFT is from single points on r²SCAN+rVV10's lattice and structures, and not at its own minimum. The structure with the adsorbate is the lowest found in which it stays whole, from poses that learned potentials proposed. No atom of it is within bonding distance of the surface, and it has no ordinary hydrogen bond.", "methods": {"RPA": "Exact exchange and the RPA's correlation on PBEsol's orbitals, with PAW, cutoffs of 570 eV for the orbitals and 200 eV for the response, and the DFT code's own corrections for that cutoff and for the mesh. It takes the whole slab, without spin, in a cell 22 Å high, with the Γ point, and the free adsorbate in a box. rSE adds renormalised single excitations.", "CCSD(T)-corrected": "The slab's value in RPA+rSE, plus CCSD(T)'s less RPA+rSE's on the slab's atoms that lie round the adsorbate, which are cut alike from the clean slab. With H on their 14 cut bonds they make a cluster of 2 separate pieces, H14O11Si7 and H2O. CCSD(T) is MP2, extrapolated from triple- and quadruple-zeta sets with half of the counterpoise correction, plus its difference from MP2 in the smaller set, with frozen cores, frozen natural orbitals and a tolerance of 1 meV. The sets are correlation-consistent, with diffuse functions on O. The cluster's RPA is extrapolated like its MP2, and its functionals take the larger set.", "the functionals": "Plane-wave PAW DFT, with a dipole correction and Gaussian smearing of 0.01 eV, extrapolated to none. r²SCAN+rVV10 relaxed the slabs at a cutoff of 570 eV with the Γ point. rev-vdW-DF2, RPBE-D3, HSE06-D3 and ωB97M-V are self-consistent single points on those structures, at 510 eV (570 for ωB97M-V). D3 is the dftd3 library's, with zero damping for RPBE and Becke–Johnson damping for HSE06. The free adsorbate is in a box, at Γ. The DFT code's cutoffs are the middle of a smooth edge, and its single points have its search for lower electronic states. The slab's runs have no spin, and that with the adsorbate was tested for a magnetic state."}, "known_errors": {"beyond DFT": "Against 14 measured energies of small molecules on hydroxylated silica, CCSD(T)-corrected erred by 0.43 eV (79%) on average, nearly all by binding too strongly, which missed our marks; r²SCAN+rVV10 erred by 0.51 eV (95%) in the same cases. All but one set a powder against the best site of one patch of glass, which is a hollow or a strained Si. In tests of convergence alone, a finer mesh or a higher response cutoff moved the RPA by 0.01 eV (1%) on average. A larger cluster moved the corrected value by 0.01 eV (1%). It also keeps the difference between RPA+rSE in plane waves and in Gaussians, which was 0.02 eV (2%) on average and 0.09 eV at most.", "the functionals": "Against 14 measured energies of small molecules on hydroxylated silica, r²SCAN+rVV10 failed our check. It missed them by 0.51 eV on average (95% of their mean), mostly binding too strongly, and changes between like cases by 0.30 eV (326%). The other methods' errors in the energies were 83% in rev-vdW-DF2, 78% in RPBE-D3, 101% in HSE06-D3 and 93% in ωB97M-V. All but one of those cases set a powder against the best site of a small patch of glass, which has deep hollows and strained Si. They leave out additions across a Si–O bond, by a rule made after the first results. On quartz, the one crystal, r²SCAN+rVV10's error was 5%. In 76 adsorptions of molecules on silicon and, less often, its oxide and nitride, mostly weak ones, the mean differences from our values corrected to CCSD(T) were 8% (0.05 eV) for r²SCAN+rVV10, 10% for rev-vdW-DF2, 12% for ωB97M-V, 15% for RPBE-D3 and 17% for HSE06-D3. In 70 random cases, two searches that were at least as thorough as this one differed by over 0.05 eV in five (by up to 1.2 eV, or about 50%), and in a sixth only one of them found a minimum with the molecule whole. So a lower structure is missed in a few per cent or more. In 25 cases, 1.3 to 2 times the area moved the energy by 0.02 eV on average (1%), and 0.19 at most. In 27 cases on nine crystalline faces, a slab half as thick again moved it by 0.01 eV on average (1%) and 0.08 at most, but on rutile TiO₂(110) the thickness moved it by up to 0.3 eV (12%). "}, "notes": ["This is one patch of 1.5 nm² of one glass, whose sites differ from each other and from other patches'. It has strained small rings, and hollows about 5 Å deep.", "The energies here count from a higher, metastable form."], "adsorption_energy_eV": {"CCSD(T)-corrected": -0.18, "RPA+rSE": -0.2, "RPA": -0.14, "r²SCAN+rVV10": -0.23, "rev-vdW-DF2": -0.2, "RPBE-D3": -0.24, "HSE06-D3": -0.24, "ωB97M-V": -0.22}, "agreement": "All the methods agree on the sign.", "parts_of_RPA+rSE_eV": {"without_correlation": 0.2, "RPA_correlation": -0.34, "single_excitations": -0.06}, "the_cluster": {"adsorption_energy_on_it_alone_eV": {"r²SCAN+rVV10": -0.18, "ωB97M-V": -0.17, "Hartree–Fock": 0.11, "MP2": -0.14, "RPA": -0.11, "RPA+rSE": -0.17, "CCSD(T)": -0.15}, "the_slab's_CCSD(T)_value_with_r²SCAN+rVV10_in_place_of_RPA+rSE_eV": -0.2, "whole_counterpoise_correction_of_extrapolated_MP2_eV": 0.004, "largest_T1_diagnostic": 0.012, "structure": {"about": "In Å, with z along the outward normal. The cluster's last 14 H are its caps.", "adsorbate": ["C 0.00 0.00 0.00", "H -0.32 -0.15 1.03", "H 0.33 1.03 -0.15", "H -0.81 -0.26 -0.68", "H 0.84 -0.66 -0.21"], "cluster": ["O -1.97 -0.12 -4.17", "Si -0.35 -0.09 -4.07", "Si -3.25 -1.03 -3.81", "Si 0.36 -3.12 -3.59", "O 0.29 -1.48 -3.51", "O -1.14 -3.66 -3.36", "O 0.05 1.18 -3.11", "O 1.29 -3.81 -2.46", "Si -0.47 2.73 -2.99", "O -2.97 -1.57 -2.32", "O -1.98 2.73 -2.37", "Si -3.40 -2.71 -1.26", "Si -0.48 5.05 -1.36", "O 4.57 -2.67 -0.78", "Si -2.51 3.21 -0.89", "O -1.50 4.36 -0.31", "O 0.31 3.77 -2.01", "O -2.45 -2.46 0.03", "H -2.56 -3.02 0.80", "O -2.60 1.93 0.12", "H -1.86 1.31 0.20", "H 0.11 0.16 -5.46", "H -3.34 -2.19 -4.74", "H -4.53 -0.29 -3.94", "H 0.80 -3.57 -4.93", "H -1.71 -4.38 -3.09", "H 1.65 -4.61 -2.06", "H -0.27 3.35 -4.32", "H -3.18 -4.07 -1.79", "H -4.84 -2.49 -0.96", "H -1.34 5.84 -2.28", "H 0.54 6.02 -0.89", "H 4.52 -3.56 -1.12", "H 5.26 -2.00 -0.82", "H -3.89 3.75 -0.97"]}}, "run_times": ["r²SCAN+rVV10 and ωB97M-V on capped clusters or the free adsorbate, in a quadruple-zeta basis, in the DFT code (40 atoms): 9 s on one H200.", "r²SCAN+rVV10 and ωB97M-V on capped clusters or the free adsorbate, in a quadruple-zeta basis, in the DFT code (5 atoms): 3 s on 16 vCPUs (AMD EPYC).", "MP2 on capped clusters or the adsorbate, in triple- and quadruple-zeta bases, in the DFT code (40 atoms): 90 s on one H200.", "MP2 on capped clusters or the adsorbate, in triple- and quadruple-zeta bases, in the DFT code (5 atoms): 3 s on 16 vCPUs (AMD EPYC).", "the RPA on PBEsol's orbitals, for capped clusters or the adsorbate, in triple- and quadruple-zeta bases, in the DFT code (40 atoms): 95 s on one H200.", "the RPA on PBEsol's orbitals, for capped clusters or the adsorbate, in triple- and quadruple-zeta bases, in the DFT code (5 atoms): 3 s on 16 vCPUs (AMD EPYC).", "CCSD(T) on capped clusters or the free adsorbate, in a triple-zeta basis, in the DFT code (40 atoms): 38 s on one H200.", "CCSD(T) on capped clusters or the free adsorbate, in a triple-zeta basis, in the DFT code (5 atoms): 3 s on 16 vCPUs (AMD EPYC).", "the RPA on PBEsol's orbitals, in the DFT code, 2 runs (101 to 106 atoms): 56 to 61 s each on one H200.", "the RPA on PBEsol's orbitals, for the free adsorbate, in the DFT code (5 atoms): 16 s on one H200."]}